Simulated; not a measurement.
{"formula": "CsSbS2", "space_group": "P2_1/c", "property": "relaxed structure and ground state", "method": {"name": "LDA", "program": "dft", "in_general": "The crystal is relaxed with density functional theory in a plane-wave PAW code, using LDA, the local density approximation, with spin. DFT starts from a learned potential's guess (PET-MAD or PET-OMat) where that lies near the starting structure, and from the starting structure too where the guess goes far. A few collinear magnetic orders are tried wherever a moment survives, and the relaxation keeps the starting symmetry unless such an order lowers it. All this is at 0 K, for perfectly ordered crystals, without zero-point energy, spin–orbit coupling, a Hubbard U or long-range dispersion forces.", "caveats": ["Its PAW files were made for PBE, and in tests two programs' LDA formation energies typically differed by 0.01 eV per atom, and by 0.02 in oxides."]}, "structure": {"cell": {"a": 7.253, "b": 9.588, "c": 7.036, "beta": 102.59}, "sites": [["Cs", "4e", 0.1509, 0.0637, 0.2881], ["Sb", "4e", 0.4161, 0.6701, 0.3677], ["S", "4e", 0.1809, 0.7475, 0.5454], ["S", "4e", 0.3275, 0.0697, 0.7954]], "relaxed_in": "LDA", "starting_structure": "a measured one from the Crystallography Open Database", "before_relaxation": {"space_group": "P2_1/c", "cell": {"a": 7.715, "b": 9.784, "c": 7.059, "beta": 101.44}, "sites": [["Cs", "4e", 0.1556, 0.0738, 0.2877], ["Sb", "4e", 0.3987, 0.6651, 0.3505], ["S", "4e", 0.1885, 0.7451, 0.5447], ["S", "4e", 0.3118, 0.0662, 0.8022]]}}, "values": {"volume_Å3_per_atom": 29.85, "density_g_per_cm3": 4.43, "formation_energy_eV_per_atom": -0.782, "band_gap_eV": 1.63, "least_direct_gap_eV": 1.89, "magnetic_order": "none"}, "measured": ["Measured at an unlisted temperature: a = 7.715 Å, b = 9.784 Å, c = 7.059 Å and β = 101.44° (Doklady Akademii Nauk SSSR 251, 603, 1980; COD 1530125). The relaxed volume is 8.6% smaller. In the measured cell, the relaxed fractional coordinates put every atom within 0.17 Å of its measured place."], "notes_on_the_results": {"notes": ["Relaxed CsSbS₂: space group P2_1/c, 16 atoms in the primitive cell, 29.85 Å³ per atom, 4.43 g/cm³", "Neighbours: Cs has 9 S at 3.42 to 4.15 Å and 3 Sb (1 at 3.69, 1 at 4.15 and 1 at 4.22 Å). Sb has 4 S at 2.41 to 2.84 Å [SbS₄, with angles of 87 to 177°]. S1 has 2 Sb at 2.44 and 2.64 Å (98° apart) and 4 Cs at 3.42 to 3.51 Å. S2 has 2 Sb at 2.41 and 2.84 Å (93° apart) and 5 Cs at 3.52 to 4.15 Å. The shortest Sb–Sb distance is 3.82 Å.", "Formation energy: −0.782 eV per atom, from bcc Cs (space group Im-3m), rhombohedral Sb (space group R-3m) and orthorhombic S₈ (space group Fddd).", "Magnetism: no moments survive from a start with parallel spins.", "Band gap (LDA): 1.63 eV, indirect, from a point near k = (0, 0, 0.4) to a point near k = (0.27, 0, 0). The least direct gap is 1.89 eV, at a point near k = (0.14, 0.25, 0.03). Here k is in the reciprocal axes of the conventional cell."]}, "run_times": {"this_calculation": ["LDA single point, 2 runs (16 atoms): 25 s (20 k-points, spin-polarised) and 27 s (90 k-points) on 4 vCPUs (Intel Xeon).", "LDA relaxation, 2 runs (16 atoms, 20 k-points): 12 s (2 steps) and 27 s (9 steps) on 4 vCPUs (Intel Xeon).", "LDA single point with band energies, 2 runs (16 atoms, 20 k-points): 17 s (bands at 77 k-points) and 33 s (bands at 69 k-points) on 16 vCPUs (Intel Xeon).", "LDA single point with band energies (16 atoms, 20 k-points, bands at 30 k-points): 22 s on 4 vCPUs (Intel Xeon).", "Together these used 21 vCPU-minutes."]}}